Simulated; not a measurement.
{"formula": "K2CeBiS4", "space_group": "P2/m", "property": "magnetic ordering temperature, exchange couplings and magnons", "method": {"name": "r²SCAN+rVV10 fit to collinear orders' energies, with a classical Monte Carlo", "program": "The DFT code and UppASD 6.0.2", "known_error": "Our tests had too few crystals with such spins to give its error."}, "notes": ["These values belong to the calculated collinear order, which may well not be the real one, and another order would have others.", "The couplings are from the energies of collinear orders, with the relaxed crystal held. 16 runs were made, in cells of up to 32 atoms. The k-meshes have 24 to 48 points.", "The Curie–Weiss temperature is much rougher than an ordering temperature, and can have the wrong sign where couplings compete.", "With the same couplings, quantum spins S would have mean-field and Curie–Weiss temperatures (S + 1)/S times as large as these classical ones.", "The remaining notes are on the crystal's structure and ground state.", "r²SCAN leaves the 4f electron of trivalent Ce at the Fermi level, which can make an insulator a metal. A partly filled 4f shell has several states in r²SCAN, and a calculation can end in one that is up to 0.1 eV per atom above the lowest.", "The ground state's two gaps alone don't show whether spin–orbit coupling has inverted the bands.", "Beside the open 4f shell of trivalent Ce, Eu or Yb, the gap in r²SCAN+rVV10 usually opens at the 4f levels, and was 4 to 8 times too narrow in our tests on five oxides.", "With spin–orbit coupling a gap in r²SCAN+rVV10 is usually too narrow, unless the bands are inverted, so it needn't be nearer the real one than the gap without.", "r²SCAN+rVV10 can choose the wrong magnetic order, or give one to a crystal that really has none."], "caution": "Some of these results are doubtful; see the notes after them.", "values": {"curie_temperature_K": null}, "structure": {"cell": {"a": 7.215, "b": 4.167, "c": 7.671, "beta": 108.25}, "sites": [["K", "1a", 0, 0, 0], ["K", "1e", 0.5, 0.5, 0], ["Ce", "1f", 0, 0.5, 0.5], ["Bi", "1g", 0.5, 0, 0.5], ["S", "2m", 0.239, 0, 0.7116], ["S", "2n", 0.2637, 0.5, 0.2875]], "relaxed_in": "r²SCAN+rVV10", "starting_structure": "a calculated one from the Alexandria database"}, "ground_state": {"method": "r²SCAN+rVV10", "program": "dft", "energy_above_hull_meV_per_atom": 1, "magnetic_order": "ferromagnetic", "kind_of_order_is_decided_in_this_method": false}, "notes_on_the_results": {"notes": ["The fit is too poor for any of the figures below to be given as a value. Such a misfit comes from couplings of more than two spins, from orbitals that are filled differently in different orders, or from longer couplings than could be fitted.", "They are fitted to E = −Σ J e·e over pairs of unit vectors, so a positive J favours parallel spins. There are 5 couplings, out to 8.3 Å, which take in those of longer bonds. Of the couplings, 2 are too small to tell from none, and taken as none. The fit misses the energies by 9.5 meV per spin, where those energies span 68 meV per spin. The spins are Ce 1.0 μB, by the orders' net moments. Spin–orbit coupling is left out, and the functional describes the f moments of Ce badly, so what follows may be far from the truth.", "The chief couplings in meV, each with the first atom's number of such neighbours: Ce–Ce −17.0 (2 at 4.17 Å), +13.5 (2 at 7.21 Å), +8.4 (4 at 8.33 Å).", "All of one atom's couplings add up to: Ce +26.6 meV.", "Cooled in UppASD, the model ends in a spiral or canted state, 7.0 meV per spin below this order. That gain is 34.4% of the cooled state's energy. In that state the Ce–Ce pairs at 4.17 Å that are parallel in this order have a mean cosine of −1.00, and the Ce–Ce pairs at 7.21 Å that are parallel in this order have a mean cosine of −1.00. The gain is under twice what the fit misses its own energies by, so it doesn't show which state is really lower.", "In a classical Monte Carlo (UppASD) the cooled state orders at 58 K, against 157 K in mean field. That state isn't the collinear order that was calculated. In one direction its order has next to no stiffness, since its layers or chains are hardly coupled or since couplings cancel, and a lone layer or chain of such spins never quite orders. So the Monte Carlo's figure is only an estimate: the temperature at which the order spreads across the finite sample that was simulated, or across one of its layers. Whether and where the real crystal orders would depend on its anisotropy and on quantum fluctuations, which are left out. The Curie–Weiss temperature is +103 K for these classical spins.", "The remaining notes are on the crystal's structure and ground state.", "The magnetic order is undecided, since the lowest states are too close to rank with confidence.", "The gap depends on the order: in r²SCAN+rVV10 and on the same k-points, another state, with opposed spins and no net moment, has a gap that is 0.05 eV wider."]}, "run_times": {"this_property": ["r²SCAN+rVV10 single point, 16 runs (spin-polarised): from 30 s (16 atoms, 48 k-points) to 4.3 min (32 atoms, 24 k-points) on 16 vCPUs, summing to 29 min.", "UppASD, classical Heisenberg Monte Carlo temperature scan with the model's ground state (1 spin and 4 couplings per cell, supercells of some thousands of spins): 26 s on 16 vCPUs (Intel Xeon).", "Together these used 8.0 vCPU-hours."]}}